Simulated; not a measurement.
{"formula": "SrS", "space_group": "Fm-3m", "property": "point defect", "of": {"defect": "Cl on S's site"}, "method": {"name": "r²SCAN+rVV10 supercell at one k-point, searched from several starting structures in PBEsol, corrected for its size, and set against HSE06's band edges", "program": "VASP 6.6.1, with our DFT code for the band edges and the permittivity, and pydefect 0.10.1 for the correction", "known_error": "Twenty donors' levels were 0.15 eV from measured ones on average, but the seven deeper than 0.1 eV were 0.4 off and the worst 1.4; formation energies were 0.5 eV off for Schottky and Frenkel pairs, nearly all in halides, and a like calculation of neutral oxygen vacancies was 0.8 eV off."}, "notes": ["Charges from +1 to −1 were calculated, in a supercell of 54 atoms whose images lie 12.8 Å apart. There, at one mean-value k-point, away from Γ, VASP relaxed nine defect structures with PBEsol, and then, with r²SCAN+rVV10, the best at each charge that the defect held. A relaxation stops, often at its first step in the second functional, once it is predicted to gain under 4 meV more in the first or 8 meV in the second, and that gain is counted. One that runs out of steps may have up to 50 meV left. The size correction (after Kumagai and Oba) uses a static permittivity of 10.2.", "The remaining notes are on the crystal's structure and ground state.", "The gap in r²SCAN+rVV10 is typically 20 to 30% too narrow, by our tests."], "caution": "Some of these results are doubtful; see the notes after them.", "structure": {"cell": {"a": 6.016}, "sites": [["Sr", "4a", 0, 0, 0], ["S", "4b", 0.5, 0.5, 0.5]], "relaxed_in": "r²SCAN+rVV10", "starting_structure": "a measured one from the Crystallography Open Database"}, "values": {"host_band_gap_eV": 3.45, "stable_charges": [1, 0], "transition_levels": [{"charges": "+1/0", "above_valence_band_eV": 3.39, "below_conduction_band_eV": 0.05, "kind": "shallow donor"}], "formation_energy_with_fermi_level_at_valence_band_top_eV": {"+1": -3.18, "0": 0.22}, "formation_energy_with_fermi_level_in_mid_gap_eV": -1.45, "growth_for_these_energies": {"favours_the_defect": "most", "chemical_potentials_from_elements_at_0_K_eV": {"Cl": -4.38, "S": -4.98}, "in_equilibrium_with": ["elemental Sr", "solid SrCl₂ from the Materials Project"]}}, "ground_state": {"method": "r²SCAN+rVV10", "program": "our DFT code", "energy_above_hull_meV_per_atom": 0, "magnetic_order": "none"}, "notes_on_the_results": {"notes": ["Aligned by the mean electrostatic potential, HSE06's valence-band top lies 0.40 eV below r²SCAN+rVV10's, and its conduction-band bottom 0.22 eV above r²SCAN+rVV10's, whose gap is 2.82 eV with the supercell's settings. Unless it is said below, a deep level stays put while those edges move, so its depth changes by that edge's shift.", "The level (+1/0) is shallow: no deeper state of its electron was found by a search that began in PBEsol, and a hydrogen-like model with a calculated band mass of 0.41 free-electron masses binds it by roughly 0.053 eV.", "At a charge of +1, it has 6 Sr at 3.12 Å, where S had 6 Sr at 3.01 Å.", "At a charge of −1 the extra electrons spread widely from each of the search's usual starting structures that settled in PBEsol, whose conduction band lies too low. So three distorted starting structures were relaxed again at a k-point where that band lies 0.28 eV higher. None gave a settled structure with those electrons localised in the gap. A DX centre isn't ruled out.", "Cl₂ is taken as no richer than at 1000 K and 1 bar, and all else is at 0 K. With the Fermi level less than 3.18 eV above the valence-band top its energy is below zero, so it would form until it had pushed the Fermi level back.", "Only the nearest neighbours are listed, so longer bonds may be left out. HSE06 often makes so wide a gap too narrow, by a few tenths of an eV or, in the widest, by over 2 eV, so levels may lie further from one edge or both than is given, and one just inside the true gap may be missed. The edges' error also passes into the formation energies of charged states, and of those with a shallow or localised carrier."]}, "run_times": {"this_property": ["Our DFT code, r²SCAN single point, 2 runs (2 atoms): 4 s (9×9×9 k-mesh) and 6 s (6×6×6 k-mesh) on 4 vCPUs (AMD EPYC).", "Our DFT code, r²SCAN single point with band energies, 3 runs (2 atoms): from 4 s (6×6×6 k-mesh, bands at 46 k-points) to 4 s (7×7×7 k-mesh, bands at 4 k-points) on 4 vCPUs (AMD EPYC), summing to 12 s.", "Our DFT code, HSE06 single point (2 atoms, 6×6×6 k-mesh): 4 s on 16 vCPUs (AMD EPYC).", "Our DFT code, r²SCAN DFPT Γ-point phonons, permittivity and Born charges with their ground state (2 atoms, 6×6×6 k-mesh, further k-points of its own for the field's response): 7 s on 4 vCPUs (AMD EPYC).", "pydefect, finite-size charge corrections, 8 runs: 2 to 3 s each on 4 vCPUs (AMD EPYC), summing to 19 s.", "Its runs, timed or not, include those on the perfect crystal, and any on an element, but not those behind its hull of competing phases."]}}